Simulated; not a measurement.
{"material": "amorphous Hf₉₀La₁₀ oxide", "nominal_atomic_percent": {"Hf": 30.51, "La": 3.39, "O": 66.1}, "how_its_cells_were_made": "The learned potential PET-MAD-S 1.6 cooled 6 melts of about 100 atoms (starting temperature 4300 to 4500 K) at 94 to 99 K/ps, with its pressure corrected to DFT's, to 45% of their starting temperature, and then to 300 K in a few ps. VASP, in r²SCAN+rVV10 without spin, then relaxed each glass's atoms and volume at 0 K. Springs kept the hot anions from pairing. So fast a quench leaves more disorder than a real glass has, and the composition may really crystallise or unmix.", "cell": "Number 4 of 6. One cell's values scatter about the glass's.", "atoms_in_the_cell": {"Hf": 30, "La": 4, "O": 66}, "structure": {"method": "A learned potential's quench, last relaxed in r²SCAN+rVV10 by our DFT code.", "cubic_cell_side_angstrom": 10.897, "positions_angstrom": {"Hf": [[5.25, 5.32, 6.09], [5.07, 4.68, 2.61], [3.31, 2.92, 8.26], [2.04, 3.58, 3.91], [8.58, 3.17, 3.49], [8.1, 6.81, 0.45], [6.78, 3.43, 10.14], [10.38, 5.56, 4.96], [5.21, 0.55, 8.01], [6.85, 10.14, 10.2], [6.16, 1.0, 2.02], [10.88, 2.64, 6.16], [7.64, 2.15, 7.22], [5.31, 2.12, 4.94], [2.68, 2.17, 0.96], [0.44, 7.16, 9.61], [9.89, 9.26, 1.57], [0.08, 4.74, 1.38], [8.47, 0.14, 4.57], [7.49, 8.35, 6.91], [2.58, 0.39, 6.2], [5.03, 9.79, 4.75], [0.7, 0.14, 3.39], [8.52, 5.6, 8.11], [2.12, 6.08, 6.83], [7.59, 6.95, 3.83], [1.23, 0.1, 9.36], [5.29, 8.09, 1.43], [10.56, 3.2, 9.32], [9.21, 1.44, 0.69]], "La": [[3.78, 8.6, 8.82], [2.25, 7.61, 3.27], [3.31, 5.49, 10.88], [10.77, 8.96, 6.12]], "O": [[10.44, 3.48, 4.4], [4.04, 7.81, 10.88], [3.73, 6.88, 6.02], [5.89, 5.76, 4.24], [10.43, 0.88, 4.92], [4.15, 9.94, 6.66], [4.04, 6.41, 2.15], [9.62, 2.16, 7.65], [0.9, 9.08, 2.27], [1.33, 4.53, 5.75], [8.62, 10.36, 0.33], [7.56, 3.81, 8.25], [8.82, 3.1, 10.39], [8.57, 9.94, 6.26], [8.26, 1.2, 2.66], [1.78, 9.92, 4.77], [5.6, 4.25, 0.68], [1.59, 1.94, 2.75], [1.77, 2.03, 5.34], [4.04, 3.83, 4.45], [0.85, 3.4, 0.07], [6.18, 3.51, 6.14], [4.9, 10.5, 9.77], [8.58, 5.16, 3.86], [9.77, 9.82, 3.66], [6.56, 6.51, 1.92], [1.23, 2.97, 7.99], [10.27, 5.3, 9.27], [4.07, 1.9, 6.63], [3.7, 4.67, 7.39], [7.01, 1.61, 0.32], [8.86, 7.61, 8.14], [10.56, 1.2, 9.95], [6.75, 6.32, 7.0], [5.37, 2.49, 8.82], [6.72, 8.19, 10.71], [3.28, 3.23, 10.2], [7.47, 5.53, 9.94], [2.98, 0.75, 8.38], [6.6, 8.43, 4.99], [2.47, 6.51, 8.9], [5.97, 10.07, 1.28], [9.72, 4.69, 6.65], [0.58, 7.24, 7.56], [3.03, 4.05, 2.08], [0.91, 10.77, 7.28], [7.24, 0.75, 8.69], [9.07, 7.21, 5.27], [6.31, 9.24, 8.17], [9.26, 5.52, 1.32], [9.84, 7.9, 10.88], [0.98, 7.01, 5.12], [0.87, 5.23, 3.18], [1.32, 9.03, 9.56], [1.14, 6.25, 0.45], [6.3, 0.8, 6.27], [6.4, 0.15, 3.91], [10.63, 0.32, 1.63], [4.38, 1.7, 1.84], [8.29, 2.11, 5.23], [8.45, 8.03, 2.32], [6.39, 3.01, 3.25], [9.8, 3.04, 1.93], [3.97, 0.6, 4.51], [4.37, 8.83, 3.18], [2.23, 0.51, 0.1]]}}, "density": {"method": "The volume that VASP's r²SCAN+rVV10 gave after the learned potential's quench.", "known_error": "It was 4% from the measured density (root mean square) in 45 oxide glasses and dense films.", "g_per_cm3": 8.94}, "thermal_conductivity": {"method": "Calculated by the harmonic theory of Allen and Feldman, in r²SCAN+rVV10 without spin, by our plane-wave PAW DFT code. That relaxed the cell's atoms again at its volume, to 0.003 eV/Å, and found its force constants by perturbation theory, at 500 eV and Γ. They were interpolated to 4×4×4 wavevectors, with the long-ranged forces of the Born charges. A mode's diffusivity sums its couplings to the others by the heat flux, and we gave that sum's delta function a Gaussian's standard deviation of 1.1 meV, which is four spacings of the lower half of the modes. The modes have Bose–Einstein statistics, and the structure is frozen at every temperature. Anharmonicity, the long free paths of sound waves, any electrons' heat and a film's interfaces are left out.", "known_error": "It usually reads low, and it failed its check on films. For about 55 bulk oxide glasses at room temperature, it gave a median 0.8 of the measured value, and 0.65 to 1.1 for eight in ten. About a quarter of those were measured as diffusivities, which we multiplied by our own heat capacities. For 19 oxide and nitride films the median was 0.8 too, but that range was 0.5 to 1.6, and it predicted the changes between one laboratory's films no better than assuming none. In–Zn and In–Ga–Zn oxides read 0.45 to 0.75, and no oxide of Hf or Zr could be checked. Other temperatures are nearly unchecked, and the cold values can be much lower still, as Si₃N₄'s was at 100 K.", "cautions": ["Some of these results are doubtful; see the notes after them."], "at_300_k_w_per_m_k": 0.833, "along_x_y_and_z_at_300_k_w_per_m_k": [0.811, 0.818, 0.869], "by_temperature_w_per_m_k": {"100 K": 0.426, "150 K": 0.579, "200 K": 0.693, "250 K": 0.775, "300 K": 0.833, "400 K": 0.904, "500 K": 0.943, "600 K": 0.967}, "notes_on_the_results": {"cautions": ["In this cell, some interpolated modes away from Γ are imaginary, and are left out."]}}, "dielectric_response": {"method": "Perturbation theory in r²SCAN+rVV10 by our DFT code, on a shifted 2×2×2 mesh, with the ions' part from the harmonic modes at Γ. One soft mode can dominate that part in a cell.", "known_error": "These weren't themselves checked against measurements. In 356 oxide cells both constants were a median 2% above those of a method in VASP, whose static constant erred by about 25% against measured oxides. That one was 1.6 to 1.8 times too high for five of nine films with much La or Zr, and only 0.4 to 0.6 of the four highest measured constants, those of Nb₂O₅, SrTa₂O₆, LaLuO₃ and a bismuth borate.", "electronic_dielectric_constant": 4.33, "static_dielectric_constant": 20.4, "mean_born_charges_e": {"Hf": 4.97, "La": 4.29, "O": -2.52}}, "run_times": ["r²SCAN+rVV10 relaxation, perturbation theory with a field and Allen–Feldman sums in our DFT code (100 atoms): 840 s on 16 vCPUs (AMD EPYC)."]}